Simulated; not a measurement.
{"formula": "Na2NiPdF8", "space_group": "Cmmm", "property": "orbital make-up of the electronic states", "method": {"name": "r²SCAN+U (U = 2.4 eV on Ni), with Löwdin's projections of the states", "program": "our DFT code", "known_error": "In our tests on eleven compounds of Cr to Ni, VASP's U, which acts on other orbitals than our DFT code's, gave the d states 1 to 9 points more of the valence edge, in one made the lowest empty state another band's, and moved the d states' centre up by up to 0.4 eV and the anion's p down by up to 0.6 in the five where those were compared, while another choice of orbitals often changes a share by 10 to 60% of itself."}, "notes": ["Our DFT code projects the states on free atoms' orbitals, made orthogonal by Löwdin's method, and our own script averages over energy, so counts and shares are approximate.", "A shell's centre is the mean energy of the middle 80% of its filled states, over all its element's atoms, and its marks are the means around their 10% and 90% points. Its count includes its share of the bonds, so a formally empty shell has one too.", "What a shell has below the lowest energy that is counted, as in the 2s bands of N, O and F, is left out, so its count can be short.", "Energies are from the valence-band top, and states are counted down to −12 eV. A shell may have gaps between its marks, so its centre is a mean and needn't be a level. Weight in a distant band can pull a mark far out, and the centre too.", "The U lowers the filled states of the shell that it acts on and raises the empty ones, so these figures depend on its size.", "The shares of the highest filled and the lowest empty state are means over any states that are degenerate with them. Those within 0.3 eV can differ, since a flatter band nearby can outweigh that state.", "The rest of the states lies in shells that aren't named, such as most elements' outer s, or in no orbital, as between the atoms. Most metals' empty p shells aren't projected on, so their neighbours' counts and shares take in part of that weight.", "The remaining notes are on the crystal's structure and ground state.", "In our tests on five chlorides and bromides, the gap in r²SCAN with a U was up to 1.5 eV too narrow. We have tested no fluoride, whose gap may be several eV too narrow.", "r²SCAN+U can choose the wrong magnetic order, or give one to a crystal that really has none."], "caution": "The crystal's structure or ground state is in some doubt; see the notes after the results.", "structure": {"cell": {"a": 6.84, "b": 7.207, "c": 6.385}, "sites": [["Na", "4k", 0, 0, 0.2403], ["Ni", "2b", 0.5, 0, 0], ["Pd", "2c", 0.5, 0, 0.5], ["F", "4g", 0.2246, 0, 0], ["F", "4h", 0.221, 0, 0.5], ["F", "8n", 0, 0.3246, 0.2719]], "relaxed_in": "r²SCAN+U (U = 2.4 eV on Ni)", "starting_structure": "a calculated one from the Alexandria database"}, "values": {"filled_shells": {"Ni 3d": {"electrons_per_atom": 8.1, "centre_eV": -2.08, "lower_mark_eV": -4.7, "upper_mark_eV": -0.2}, "Pd 4d": {"electrons_per_atom": 7.5, "centre_eV": -4.35, "lower_mark_eV": -6.8, "upper_mark_eV": -1.2}, "F 2p": {"electrons_per_atom": 5.6, "centre_eV": -3.17, "lower_mark_eV": -5.7, "upper_mark_eV": -1.1}}, "shares_within_0.3_eV_of_the_valence_band_top_percent": {"Ni 3d": 49, "F 2p": 49, "Pd 4d": 1, "the rest": 2}, "shares_within_0.3_eV_of_the_conduction_band_bottom_percent": {"Pd 4d": 51, "F 2p": 44, "Ni 3d": 1, "the rest": 5}, "shares_of_the_highest_filled_state_percent": {"Ni 3d": 50, "F 2p": 50}, "shares_of_the_lowest_empty_state_percent": {"Pd 4d": 51, "F 2p": 43, "the rest": 5}, "other_spins_edge_below_the_valence_band_top_eV": 0.01, "other_spins_edge_above_the_conduction_band_bottom_eV": 0.03, "top_and_bottom_have_opposite_spins": true}, "ground_state": {"method": "r²SCAN+U", "program": "our DFT code", "energy_above_hull_meV_per_atom": 76, "magnetic_order": "ferromagnetic", "kind_of_order_is_decided_in_this_method": false}, "notes_on_the_results": {"notes": ["The remaining notes are on the crystal's structure and ground state.", "The magnetic order is undecided, since the lowest states are too close to rank with confidence."]}, "run_times": {"this_property": ["Our DFT code, r²SCAN+U single point with density of states (12 atoms, 100 k-points, 1,089-point k-mesh for the density of states, spin-polarised): 50 s on 16 vCPUs (Intel Xeon)."]}}